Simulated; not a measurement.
{"subject": "Segregation of Zn in place of Ir to the Σ3 (111)[1-10] symmetric tilt boundary of IrAl (CsCl type)", "series": ["Guests in place of Ir at the Σ3 (111)[1-10] symmetric tilt boundary of IrAl (CsCl type), in which the guest changes", "Zn in place of Ir at the grain boundaries of IrAl (CsCl type), in which the boundary changes"], "method": "Plane-wave PAW r²SCAN, at a cutoff of 570 eV, with no spin–orbit coupling, zero-point energy or entropy. The periodic cell has 128 sites and one guest for every 0.62 nm² of the boundary, 8.5 Å from its images. Its size is fixed, and its second boundary, whose atoms are held, is 14.5 Å away. The learned potential PET-MAD proposed forms at the boundary from 24 starts. r²SCAN relaxed 2 of those forms, mostly the likeliest to be lowest. The perfect crystal, in a cell of 128 sites, was searched likewise. Throughout, the perfect crystal included, the guest replaces one Ir atom. It may prefer another sort of site, which isn't compared here. A guest beside a vacancy wasn't tried, and a large one may lie lower there. Relaxations ran to 0.015 eV/Å, looser than the program's default, on 6 k-points with a Gaussian smearing of 0.25 eV. Each energy is a single point on 32 k-points, at a smearing of 0.15 eV, with a search for lower electronic states, extrapolated to no smearing. In those the program solves a few k-points and interpolates to the rest, which isn't its default, and the search's trials take a coarser mesh. The other cells' meshes are about as dense. The other methods are such single points on r²SCAN's lowest structures, scaled to their own volume of IrAl: PBEsol (330 eV, lengths × 0.9984) and RPBE (330 eV, lengths × 1.0128). Neighbours are an element's atoms up to 1.25 times as far as its nearest. A segregation energy is a form's energy less that of the guest's lowest form in the perfect crystal, so a negative one means that the boundary binds it. Whether the guest would dissolve or precipitate isn't tested.", "known_errors": "In our tests on 6 cases in conducting compounds, twice the area moved the lowest segregation energy by 0.03 eV on average (3% of the mean size, and at most 0.05 eV), and the change in the work of separation by 0.02 eV on average (2% of the mean size, and at most 0.03 eV). Harder searches on other potentials found a form over 0.05 eV lower, in the bulk or at the boundary, in 1 of 20 random cases, and on the faces in 1 of 20. The wider cells were of NiAl, RuAl and TiN, the searches were in those, ZrN and TaN, and neither had a silicide or an antisite. Perfect IrAl is barely stable against vacancies, and in r²SCAN slightly unstable. ", "lab_check": "Too few measurements could be compared to pass or fail our segregation energies in conducting compounds. Against the only one, a loosely measured free energy in NiAl, r²SCAN bound the guest too strongly, by 438% of the measured size.", "clean_boundary": {"method": "r²SCAN", "crystal": "CsCl type", "sigma": 3, "disorientation_deg": 60.0, "energy_J_m2": 1.556, "excess_volume_A": 0.63, "work_of_separation_J_m2": 3.53, "roomiest_hole_radius_A": 2.11, "roomiest_hole_radius_in_the_bulk_A": 1.67, "repeat_in_coincidence_cells": 1, "found_by": "A search of 949 trials on interatomic potentials, ranked by the learned PET-MAD, varied the grains' slide, the boundary's number of atoms and its repeat, at the crystal's composition. r²SCAN relaxed the lowest candidates, and this is the lowest of those that ended soundly, or the simplest that ties with it."}, "in_the_perfect_crystal": [{"form": "in place of Ir", "r²SCAN": {"site_without_the_guest": {"neighbours": "8 Al at a mean 2.59 Å and 6 Ir at a mean 2.99 Å", "Voronoi_volume_A3": 13.4}, "guest_to_neighbours_A": {"Al": [2.59, 2.59, 2.59, 2.59, 2.59, 2.59, 2.59, 2.59], "Ir": [2.98, 2.98, 2.98, 2.98, 2.98, 2.99]}, "guest_Voronoi_volume_A3": 13.4, "largest_move_of_the_host_A": 0.01, "guest_Bader_charge_e": -0.27}}], "at_the_boundary": [{"form": "in place of Ir, 1.3 Å from the plane (the roomiest site)", "such_places_per_nm2": 12.88, "r²SCAN": {"site_without_the_guest": {"neighbours": "7 Al at a mean 2.62 Å and 4 Ir at a mean 2.87 Å", "Voronoi_volume_A3": 14.3}, "guest_to_neighbours_A": {"Ir": [2.47, 2.89, 2.89, 2.89], "Al": [2.54, 2.64, 2.64, 2.64, 2.83, 2.84, 2.84]}, "guest_Voronoi_volume_A3": 15.0, "largest_move_of_the_host_A": 0.11, "guest_Bader_charge_e": -0.24, "segregation_energy_eV": -1.21}}, {"form": "in place of Ir, 3.0 Å from the plane (the tightest site)", "such_places_per_nm2": 12.88, "r²SCAN": {"site_without_the_guest": {"neighbours": "8 Al at a mean 2.65 Å and 6 Ir at a mean 2.97 Å", "Voronoi_volume_A3": 13.9}, "guest_off_that_site_A": 0.39, "guest_to_neighbours_A": {"Al": [2.58, 2.59, 2.59, 2.71, 2.71, 2.72, 2.77, 2.86], "Ir": [2.76, 2.76, 2.76, 3.2, 3.2, 3.21]}, "guest_Voronoi_volume_A3": 14.3, "largest_move_of_the_host_A": 0.19, "guest_Bader_charge_e": 0.01, "segregation_energy_eV": -0.31}}], "lowest_form": {"segregation_energy_eV": {"r²SCAN": -1.21, "PBEsol": -1.16, "RPBE": -1.12}, "agreement": "The methods agree on the sign. In r²SCAN, PBEsol and RPBE the boundary binds the guest. They span 0.09 eV, or 7% of the largest."}, "cohesion": {"method": "The cell is parted at the weakest cut that was found for the clean boundary (others may be as weak) by 13 Å of vacuum, with a dipole correction, and relaxed. The change in the work of separation is the guest's energy on the faces less that in its lowest form at the boundary (Rice and Wang's measure), so a positive one strengthens it and a negative one embrittles it. This is ideal brittle parting, with no plasticity, and it matters only as far as the guest gathers there. r²SCAN relaxed 4 of the potential's forms on the faces.", "lab_check": "Too few measurements could be compared to pass or fail our changes to cohesion in conducting compounds. r²SCAN had the right sign for 0 of 2 guests that mechanical tests find to strengthen NiAl's boundaries, or for 2 of 2 with the guest left where the cut finds it. No other compound was checked.", "doubts": ["Some of these results are doubtful; see the notes after them."], "with_the_guest_in_its_lowest_form_on_or_just_under_either_face": {"form": "in place of Ir, in the outermost plane of a face", "r²SCAN": {"site_without_the_guest": {"neighbours": "4 Al at a mean 2.49 Å and 3 Ir at a mean 2.85 Å"}, "guest_to_neighbours_A": {"Al": [2.46, 2.63, 2.63, 2.64], "Ir": [2.79, 2.79, 2.79]}, "largest_move_of_the_host_A": 0.1, "guest_Bader_charge_e": -0.15, "change_in_work_function_eV": -0.56, "segregation_energy_eV": -2.96}}, "with_the_guest_left_where_that_cut_finds_it": "the same form", "notes_on_the_results": {"doubts": ["Relaxed again without the guest, the host of the lowest form on the faces ends in another form, 0.33 eV below the clean parted cell in r²SCAN. The guest's energies there count from that host. If it takes that form only once the guest has gone, they're too high by as much.", "In r²SCAN, on the faces, the cell without the guest is magnetic, which may be an artefact.", "So its faces are metastable, and the value of a guest that disturbs them is unsure by up to about 0.3 eV."]}}, "structure": {"about": "The lowest form at the boundary, relaxed in r²SCAN, in Å, from the guest outwards. The boundary is normal to z.", "cell": [[8.467, 0.0, 0.0], [4.234, 7.333, 0.0], [0.0, 0.0, 28.918]], "atoms": "Zn 0.00 0.00 0.00; Ir 0.00 0.00 2.47; Al 0.00 0.00 -2.54; Al 2.19 1.26 -0.76; Al -2.19 1.26 -0.76; Al 0.00 -2.53 -0.76; Al -2.16 -1.25 1.33; Al 2.17 -1.25 1.34; Al 0.00 2.50 1.34; Ir 0.00 2.38 -1.64; Ir -2.06 -1.19 -1.64; Ir 2.06 -1.19 -1.64; Al 0.00 -2.43 3.19; Al 2.10 1.22 3.19; Al -2.10 1.22 3.19; Ir 2.11 1.22 -3.40; Ir -2.11 1.22 -3.40; Ir 0.00 -2.44 -3.40; Ir 2.13 3.66 -0.03; Ir 4.23 0.01 -0.03; Al 0.00 2.44 -4.21; Al 2.12 -1.22 -4.21; Al -2.12 -1.22 -4.21; Ir 2.12 -1.22 4.22; Ir -2.12 -1.22 4.22; Ir 0.00 2.45 4.22; Al -4.23 -0.02 -2.52; Al -2.14 -3.66 -2.52; Al -4.23 -2.45 -0.69; Ir -2.12 -3.66 2.56; Ir 2.12 -3.66 2.56; Ir 4.23 0.00 2.56; Al 0.00 0.00 5.01; Al 4.24 2.45 1.29; Ir 0.00 0.00 -5.12; Ir 4.23 2.44 -1.75; Al -4.23 -2.44 3.23; Ir -4.23 -2.44 -3.38; Ir 0.00 -2.44 5.91; Ir 2.11 1.22 5.91; Ir -2.11 1.22 5.91; Ir 4.23 2.45 4.21; Al 2.11 1.22 -5.97; Al 0.00 -2.44 -5.97; Al -2.12 1.22 -5.97; Al 4.23 2.44 -4.25; Al 4.23 0.01 5.04; Al 2.12 3.67 5.04; Ir 2.12 3.66 -5.11; Ir 4.23 0.00 -5.11; Al 2.11 -1.22 6.74; Al -2.12 -1.22 6.74; Al 0.00 2.45 6.74; Ir 2.12 -1.22 -6.82; Ir 0.00 2.44 -6.82; Ir -2.12 -1.22 -6.82; Ir 6.34 3.66 -0.03; Ir 0.00 0.00 7.63; Ir -4.23 -2.44 5.92; Al 0.00 0.00 -7.71; Al -4.24 -2.45 -5.97; Al -6.33 -3.66 -2.52; Al 4.23 2.45 6.74; Ir 4.23 2.44 -6.83; Ir 2.11 -3.67 7.63; Ir 4.23 0.00 7.63; Ir -2.12 -3.67 7.63; Al 4.23 0.00 -7.71; Al 2.11 3.67 -7.71; Al 0.00 -2.44 8.48; Al 2.11 1.22 8.48; Al -2.12 1.22 8.48; Ir 2.11 1.22 -8.54; Ir 0.00 -2.45 -8.54; Ir -2.12 1.22 -8.54; Al 6.35 3.67 5.05; Ir 6.35 3.67 -5.11; Ir 2.11 -1.22 9.34; Ir 0.00 2.45 9.34; Ir -2.12 -1.22 9.34; Al 2.11 -1.22 -9.42; Al 0.00 2.44 -9.42; Al -2.12 -1.22 -9.42; Al -4.24 -2.44 8.48; Ir -4.24 -2.45 -8.54; Al 0.00 0.00 10.22; Ir 0.00 0.00 -10.23; Ir 4.23 2.45 9.34; Al 4.23 2.44 -9.42; Al 6.35 3.67 -7.71; Al 4.23 0.00 10.22; Al 2.11 -3.67 10.22; Al -2.12 -3.67 10.22; Ir 4.23 0.00 -10.23; Ir 2.11 3.67 -10.23; Ir 2.11 1.22 11.05; Ir 0.00 -2.44 11.05; Ir -2.12 1.22 11.05; Al 2.11 1.22 -11.24; Al 0.00 -2.44 -11.24; Al -2.12 1.22 -11.24; Ir -4.24 -2.44 11.05; Ir 2.11 -1.22 -11.91; Ir 0.00 2.44 -11.91; Ir -2.12 -1.22 -11.91; Al 2.11 -1.22 11.93; Al 0.00 2.44 11.93; Al -2.12 -1.22 11.93; Al -4.24 -2.44 -11.24; Ir 6.35 3.67 -10.23; Ir 0.00 0.00 12.74; Ir 4.23 2.44 -11.91; Al 4.23 2.44 11.93; Al 0.00 0.00 -13.20; Ir 4.23 0.00 12.75; Ir 2.11 3.67 12.75; Al 4.23 0.00 -13.20; Al 2.11 3.67 -13.20; Al 2.11 1.22 13.76; Al 0.00 -2.44 13.76; Al -2.12 1.22 13.76; Al -4.24 -2.44 13.76; Ir 2.11 -1.22 14.43; Ir 0.00 2.44 14.43; Ir -2.12 -1.22 14.43; Ir 6.35 3.67 12.75; Al 6.35 3.67 -13.20; Ir 4.23 2.44 14.43"}, "run_times": ["relaxations with the learned potential PET-MAD, which propose the guest's sites, 3 runs (128 atoms): 38 to 122 s each on 16 vCPUs (AMD EPYC, Intel Xeon).", "r²SCAN relaxation, 6 runs (128 atoms): 124 to 686 s each on 8 vCPUs (AMD EPYC, Intel Xeon).", "r²SCAN single point, with a search for lower electronic states, in the DFT code, 2 runs (128 atoms): 34 to 38 s each on one H200.", "r²SCAN single point, with a search for lower electronic states, in the DFT code, 3 runs (128 atoms): 496 to 818 s each on 16 vCPUs (AMD EPYC, Intel Xeon, Intel Xeon 6975P-C).", "PBEsol stresses of the perfect crystal, for its lattice, in the DFT code (2 atoms): 8 s on 16 vCPUs (AMD EPYC).", "PBEsol single point, with a search for lower electronic states, in the DFT code (128 atoms): 132 s on 16 vCPUs (Intel Xeon).", "PBEsol single point, with a search for lower electronic states, in the DFT code, 2 runs (128 atoms): 16 to 23 s each on one H200.", "RPBE stresses of the perfect crystal, for its lattice, in the DFT code (2 atoms): 8 s on 16 vCPUs (AMD EPYC).", "RPBE single point, with a search for lower electronic states, in the DFT code (128 atoms): 69 s on 16 vCPUs (Intel Xeon).", "RPBE single point, with a search for lower electronic states, in the DFT code, 2 runs (128 atoms): 22 to 29 s each on one H200.", "PBEsol single point, with a search for lower electronic states, in the DFT code, 4 runs (128 atoms): 19 to 43 s each on one H100.", "RPBE single point, with a search for lower electronic states, in the DFT code, 4 runs (128 atoms): 17 to 30 s each on one H100.", "r²SCAN relaxation, 3 runs (128 atoms): 13 to 18 s each on one H100.", "r²SCAN relaxation, 4 runs (128 atoms): 196 to 868 s each on 16 vCPUs (AMD EPYC, Intel Xeon, Intel Xeon 6975P-C).", "r²SCAN single point, with a search for lower electronic states, in the DFT code, 3 runs (128 atoms): 57 to 95 s each on one H100."]}